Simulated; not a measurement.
{"formula": "CaLu2O4", "space_group": "Pnma", "property": "surface energy and band edges", "of": {"face": "(1 0 1)", "termination": "Lu, with CaO2 at 0.52 Å beneath it as cut"}, "method": {"name": "r²SCAN on a slab", "program": "dft"}, "notes": ["Those differ slightly, which adds to the error of any difference between the runs, and can by itself fail a check.", "The cut breaks 16.2 Lu–O (2.19 to 2.30 Å) and 12.1 Ca–O (2.57 to 2.58 Å) bonds per nm², for the two new faces together.", "The slab is bare and stoichiometric. A learned potential (PET-OMat) chose its cut and starting positions, from which r²SCAN relaxed it.", "The remaining notes are on the crystal's structure and ground state.", "The gap in r²SCAN is typically 20 to 30% too narrow, by our tests."], "caution": "Some of these results are doubtful; see the notes after them.", "structure": {"cell": {"a": 9.692, "b": 3.285, "c": 11.549}, "sites": [["Ca", "4c", 0.2454, 0.25, 0.1489], ["Lu", "4c", 0.0769, 0.25, 0.8895], ["Lu", "4c", 0.0786, 0.25, 0.3876], ["O", "4c", 0.0781, 0.25, 0.5801], ["O", "4c", 0.2866, 0.25, 0.8185], ["O", "4c", 0.3685, 0.25, 0.5214], ["O", "4c", 0.491, 0.25, 0.2858]], "relaxed_in": "r²SCAN", "starting_structure": "a measured one from the Crystallography Open Database", "slab": {"atoms": 56, "thickness_A": 14.8, "surface_cell": {"a": 3.29, "b": 15.08, "gamma": 90.0}}}, "values": {"surface_energy_J_per_m2": null, "ionisation_energy_eV": null, "electron_affinity_eV": null}, "ground_state": {"method": "r²SCAN", "program": "dft", "energy_above_hull_meV_per_atom": 32, "magnetic_order": "none"}, "notes_on_the_results": {"notes": ["More than 3.5 Å below the face, neighbouring atoms move 1.6 Å against each other as the slab relaxes, so it may no longer be a piece of this crystal. So its figures are unreliable, and none is given as a value."], "on_the_method": {"known_error": "None applies, since it gives no value."}}, "run_times": {"this_property": ["The learned potential PET-OMat, first guess at the structure, which DFT may not use (28 atoms): 10 s on 4 vCPUs (AMD EPYC).", "The learned potential PET-OMat, screening and relaxations of candidate slabs, 4 runs: from 1.9 min (at most 128 atoms, 1 face) to 12 min (at most 128 atoms, 13 faces) on 16 vCPUs (AMD EPYC), summing to 21 min.", "r²SCAN relaxation in a fixed cell (28 atoms, 10 k-points, cell with vacuum, 5 steps): 70 s on 4 vCPUs (Intel Xeon 6975P-C).", "r²SCAN relaxation in a fixed cell, 4 runs (10 k-points, cell with vacuum): from 47 s (56 atoms, 6 steps) to 2.1 min (84 atoms, 8 steps) on 16 vCPUs (AMD EPYC), summing to 5.4 min.", "r²SCAN single point, 6 runs: from 14 s (28 atoms, 63 k-points) to 62 s (56 atoms, 8 k-points, cell with vacuum) on 4 vCPUs, summing to 3.5 min.", "r²SCAN single point, 7 runs: from 23 s (56 atoms, 14 k-points, cell with vacuum) to 7.1 min (84 atoms, 68 k-points, cell with vacuum) on 16 vCPUs (AMD EPYC), summing to 13 min.", "r²SCAN single point with band energies, 2 runs (bands at 23 k-points, cell with vacuum): 90 s (56 atoms, 21 k-points) and 3.4 min (84 atoms, 14 k-points) on 16 vCPUs (AMD EPYC).", "r²SCAN single point with band energies, 2 runs (28 atoms, bands at 1 k-point): 13 s (12 k-points) and 14 s (24 k-points) on 4 vCPUs (AMD EPYC).", "HSE06 single point (28 atoms, 12 k-points): 27 s on 16 vCPUs (Intel Xeon).", "HSE06 single point, 2 runs (8 k-points, cell with vacuum): 4.3 min (28 atoms) and 46 min (56 atoms) on 16 vCPUs (AMD EPYC).", "Together these used 26 vCPU-hours.", "These runs were for 4 cuts of its faces together."]}}